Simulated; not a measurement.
{"formula": "Ba3PdAs4", "space_group": "Immm", "property": "orbital make-up of the electronic states", "method": {"name": "r²SCAN+rVV10, with Löwdin's projections of the states", "program": "our DFT code", "known_error": "In our tests on 61 crystals, our DFT code and VASP agreed within 0.05 eV on a centre and 1 point on a share nine times in ten, but another choice of orbitals often changes a share by 10 to 60% of itself, and typically moves a centre by 0.1 eV, or by 0.3 for an early metal's d and 0.7 for a metal's p."}, "notes": ["Our DFT code projects the states on free atoms' orbitals, made orthogonal by Löwdin's method, and our own script averages over energy, so counts and shares are approximate.", "A shell's centre is the mean energy of the middle 80% of its filled states, over all its element's atoms, and its marks are the means around their 10% and 90% points. Its count includes its share of the bonds, so a formally empty shell has one too.", "Energies are from the Fermi level, and states are counted down to −12 eV, or −17 for Ba 5p, As 4s and As 4p. A shell may have gaps between its marks, so its centre is a mean and needn't be a level. Weight in a distant band can pull a mark far out, and the centre too.", "Densities of states are of both spins, and are converged to about 5%, except beside narrow peaks and in dips. Those at the Fermi level are averaged over about 0.1 eV, so beside a steep edge they take in its tail.", "The rest of the states lies in shells that aren't named, such as most elements' outer s, or in no orbital, as between the atoms. Most metals' empty p shells aren't projected on, so their neighbours' counts and shares take in part of that weight.", "The empty d shell of Ba is projected on for the shares, and not for the counts.", "The d shell of Ba is wide enough to take in part of the neighbours' states, so its weight at the Fermi level can be too high.", "These states are calculated without spin–orbit coupling, which would split Ba 5p."], "values": {"filled_shells": {"Ba 5p": {"electrons_per_atom": 6.0, "centre_eV": -13.72, "lower_mark_eV": -14.1, "upper_mark_eV": -12.8}, "Pd 4d": {"electrons_per_atom": 9.3, "centre_eV": -3.23, "lower_mark_eV": -4.7, "upper_mark_eV": -1.8}, "As 4s": {"electrons_per_atom": 1.7, "centre_eV": -10.59, "lower_mark_eV": -13.0, "upper_mark_eV": -7.5}, "As 4p": {"electrons_per_atom": 4.2, "centre_eV": -2.57, "lower_mark_eV": -6.1, "upper_mark_eV": -0.8}}, "states_at_the_fermi_level_per_eV_per_atom": 0.22, "mean_states_per_eV_per_atom_in_ranges_from_the_fermi_level": {"−1.5 to 0 eV": 0.41, "−0.3 to 0 eV": 0.25, "0 to 0.3 eV": 0.22, "0 to 1.5 eV": 0.39}, "shares_at_the_fermi_level_percent": {"As 4p": 56, "Ba 5d": 21, "Pd 4d": 15, "As 4s": 4, "the rest": 5}, "states_at_the_fermi_level_per_eV_per_atom_of_its_element": {"Ba 5d": 0.12, "Pd 4d": 0.26, "As 4s": 0.018, "As 4p": 0.25}}, "structure": {"cell": {"a": 5.094, "b": 5.82, "c": 16.267}, "sites": [["Ba", "2a", 0, 0, 0], ["Ba", "4j", 0.5, 0, 0.3076], ["Pd", "2c", 0.5, 0.5, 0], ["As", "8l", 0, 0.2846, 0.3839]], "relaxed_in": "r²SCAN+rVV10", "starting_structure": "a calculated one from the Alexandria database"}, "ground_state": {"method": "r²SCAN+rVV10", "program": "our DFT code", "energy_above_hull_meV_per_atom": 67, "magnetic_order": "none"}, "notes_on_the_results": {"notes": ["Within 1.5 eV of the Fermi level the density of states, per eV and atom and averaged over about 0.1 eV, is highest (0.65) at −0.85 eV. It stays above half of that from −1.03 to −0.28 eV. Within 1.5 eV of the Fermi level it is lowest (0.19) at +0.05 eV."]}, "run_times": {"this_property": ["Our DFT code, r²SCAN+rVV10 single point with density of states, 2 runs (8 atoms, 7×7×7 k-mesh, 14×14×14 k-mesh for the density of states): 27 to 44 s each on 16 vCPUs.", "Of these, the runs added for the analysis of the shells (methods run: r²SCAN+rVV10) used 12 vCPU-minutes.", "Of these, the runs added for the analysis of the Fermi level (methods run: r²SCAN+rVV10) used 7.2 vCPU-minutes.", "A calculation may also rest on runs that weren't added for it."]}}